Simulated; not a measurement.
{"material": "amorphous SiO₂/largely crystalline HfO₂ with an oxide layer of 50% B and 50% Y", "family": "dipole layers between amorphous silica and largely crystalline hafnia", "design": {"dopant": "B", "codopant": "Y", "share": 50}, "added_cations_1e14_per_cm2": {"B": 3.63, "Y": 3.63}, "method": "Learned potentials made this structure. NEP89 quenched the two films, and PET-MAD relaxed them, and then, with every mass set to 25 u, melted the middle of the stack at 5000 K, held it at 3200 K for 4.5 ps, cooled it to 1400 K in 9 ps and then to 100 K, and relaxed it. r²SCAN at 500 eV (PAW, Γ point, dipole correction) then relaxed it for up to 12 steps, towards 0.12 eV/Å. Atoms tagged 0 stayed where the potentials put them, and those tagged 2 moved as one body. The undoped stacks' and crystalline oxides' values were calculated beforehand in the DFT code, with the same PAW files. A threshold shift is the vacuum step of a blank, which is the same stack with a layer of HfO₂, less this stack's.", "check_against_measurements": "This method missed its check: for six elements, differences between mean shifts were 0.32 V off, where 0.25 was allowed and predicting no change gives 0.44. That supports a large change's direction, and not its size. The other quantities are unchecked. No measured shift was compared for B. Measured with Y alone, in other stacks: −0.14 V for 0.1 nm of its oxide, and −0.22 V for 0.7 nm (Zheng et al., IEEE Transactions on Electron Devices, 2022).", "limits": "There is no silicon channel, gate metal or fixed charge, and the layer was put at the interface by hand. The potentials have no explicit long-range electrostatics. PET-MAD's energies favour large dipoles more than r²SCAN's do, so it probably exaggerates differences between layers. The slab's free faces can set its gap. The melt's height is fixed by an assumed volume for each oxide, which the added thickness mostly repeats.", "note": "This is one small glass. Its step scatters from glass to glass by 0.6 to 1.2 V, depending on the layer, so only the mean of many is a prediction. A state's shares are as the DFT code divides it among the atoms, and another division would give other shares.", "zero_of_the_shifts": "The blank only adds HfO₂ to HfO₂, which should shift nothing, yet its vacuum step lies 0.26 ± 0.05 V from that of the stack with no layer, for an unknown cause. So the zero of these shifts is unsure by about that much, and those from the blank were mostly more negative than the measured ones. This layer's mean shift is negative from the blank and positive from the stack with no layer, so the calculation doesn't show which way it moves a threshold.", "threshold_shift_of_all_cells_V": {"mean": -0.194, "standard_error": 0.08, "cells": 128, "mean_from_the_stack_with_no_layer": 0.071}, "r2SCAN": {"vacuum_step_hafnia_less_silica_eV": -1.781, "slab_gap_eV": 4.173, "highest_filled_state_shares": {"O": 0.95, "Si": 0.03, "Hf": 0.0, "B": 0.0, "Y": 0.01}, "lowest_empty_state_shares": {"O": 0.39, "Si": 0.0, "Hf": 0.6, "B": 0.0, "Y": 0.0}, "threshold_shift_V": 0.611, "largest_force_left_eV_per_angstrom": 0.119, "dopants": {"B": {"effective_coordination_number": 2.71, "oxygen_bond_angstrom": 1.343, "share_of_its_oxygens_on_Si": 0.27, "share_of_its_oxygens_on_Hf": 0.64}, "Y": {"effective_coordination_number": 4.65, "oxygen_bond_angstrom": 2.208, "share_of_its_oxygens_on_Si": 0.53, "share_of_its_oxygens_on_Hf": 0.47}}, "Si_O_Si_bridges": 42, "oxygens_on_one_Si": 12, "O_O_bonds": 0}, "structure_from_the_learned_potentials": {"cell_angstrom": [10.5, 10.5, 29.0], "elements": "O O O O O Si Si O O O O O O O Si O O Si O O O Si Si Si Si O O Si O O O Si O Si O O O O O O O Si O O O Si O Si O O Si Si O O Si O Si O O Si Si O O O Si O Si O O Si O Si Hf Hf Hf Hf Hf O O O O Hf O O Hf O Hf Hf Hf O O O O Hf O Hf O O O O O O O O O O O O O O O Hf Hf O Hf O Hf O O O Hf O Hf O O O O Hf O Hf O Hf Hf Hf O O O O O O O O O Hf B O O Y O O B B O O O Y Y O O O O Y B O", "tags": "11101111001111100001111010001011000001101101100001000001001011000110000121212121212221212211122211122221221121121221221211112211111121221221221111111111111111111111", "positions_angstrom": [[5.126, 5.36, 13.937], [2.492, 8.32, 10.843], [2.064, 4.452, 10.035], [6.349, 4.383, 5.779], [7.066, 8.586, 9.625], [3.506, 7.457, 11.757], [3.075, 4.675, 11.248], [4.887, 7.308, 10.92], [3.03, 7.819, 6.132], [0.044, 4.913, 8.51], [2.816, 0.139, 10.019], [8.032, 9.601, 11.816], [0.656, 2.115, 11.637], [6.807, 5.542, 11.459], [5.101, 6.968, 14.17], [4.617, 9.996, 6.3], [5.6, 1.878, 5.786], [1.66, 4.864, 8.566], [2.139, 3.711, 7.534], [2.731, 6.065, 11.96], [10.198, 0.395, 9.917], [9.81, 1.676, 10.823], [2.517, 9.17, 9.441], [7.954, 4.515, 6.044], [5.625, 5.976, 10.408], [3.749, 8.804, 8.48], [10.024, 2.492, 7.465], [2.183, 3.877, 5.913], [6.682, 2.928, 9.814], [4.959, 3.397, 7.859], [3.05, 1.093, 12.436], [1.899, 2.247, 12.614], [3.728, 3.622, 5.483], [8.817, 10.15, 6.18], [9.662, 0.844, 5.448], [1.021, 2.878, 5.318], [1.15, 9.013, 8.478], [6.078, 2.797, 13.372], [6.281, 6.233, 8.984], [2.187, 6.271, 7.971], [2.758, 3.589, 12.372], [5.63, 3.878, 14.569], [5.723, 0.973, 8.258], [9.606, 8.391, 9.891], [5.244, 0.113, 11.582], [6.803, 7.678, 8.33], [1.872, 5.429, 5.504], [10.202, 9.527, 8.962], [5.679, 7.827, 7.162], [4.853, 7.443, 15.685], [5.149, 3.364, 6.231], [10.038, 2.383, 5.837], [9.385, 9.998, 7.681], [8.171, 4.303, 7.659], [5.798, 0.552, 6.676], [4.242, 2.149, 10.169], [9.48, 3.697, 8.407], [8.848, 3.365, 5.297], [8.533, 7.109, 11.66], [4.233, 8.568, 6.966], [8.253, 8.464, 10.78], [9.376, 3.019, 9.911], [7.244, 10.468, 6.296], [8.555, 5.945, 5.527], [9.135, 7.288, 6.246], [4.575, 4.76, 10.616], [5.417, 2.382, 9.049], [8.223, 7.359, 7.605], [0.26, 7.228, 6.424], [1.817, 6.752, 6.46], [8.934, 8.699, 5.445], [3.924, 0.803, 11.03], [0.965, 1.398, 23.266], [5.262, 1.152, 19.544], [3.56, 3.148, 22.182], [10.292, 8.315, 19.628], [8.808, 6.648, 22.158], [3.924, 2.801, 19.758], [2.443, 4.897, 21.886], [6.237, 6.997, 18.899], [7.688, 4.899, 21.874], [2.599, 3.342, 18.395], [4.93, 3.152, 23.655], [7.373, 10.142, 23.692], [6.225, 1.396, 23.278], [9.45, 10.182, 20.03], [3.561, 6.65, 22.179], [0.521, 1.929, 15.952], [8.806, 10.148, 22.157], [2.117, 3.146, 23.703], [6.345, 10.031, 19.736], [2.914, 5.142, 17.728], [3.925, 8.513, 17.94], [6.225, 4.898, 23.275], [10.175, 3.148, 23.633], [0.969, 4.895, 23.268], [2.328, 2.05, 16.887], [8.979, 3.122, 20.014], [8.618, 1.617, 11.927], [4.97, 1.404, 21.696], [4.97, 8.398, 21.695], [7.374, 6.648, 23.689], [2.116, 6.648, 23.695], [3.762, 10.208, 19.977], [7.689, 8.397, 21.871], [10.217, 1.401, 21.677], [6.705, 2.051, 18.254], [10.152, 3.556, 15.754], [10.218, 8.402, 21.678], [6.606, 7.563, 13.783], [4.5, 0.52, 17.564], [6.226, 8.395, 23.273], [5.196, 9.269, 16.41], [7.373, 3.149, 23.691], [0.969, 8.399, 23.266], [3.653, 6.914, 20.059], [3.558, 10.151, 22.178], [4.929, 10.151, 23.65], [7.003, 9.038, 17.058], [2.114, 10.149, 23.699], [2.614, 10.386, 18.167], [8.867, 6.761, 19.951], [8.976, 9.778, 16.383], [9.961, 0.91, 17.507], [10.176, 6.649, 23.633], [4.929, 6.65, 23.655], [0.709, 3.549, 18.884], [5.173, 8.426, 19.672], [0.809, 6.411, 19.295], [2.582, 6.914, 18.478], [7.692, 1.109, 16.133], [9.811, 4.921, 19.413], [8.806, 3.149, 22.158], [10.18, 1.498, 19.502], [2.442, 1.4, 21.883], [10.217, 4.896, 21.68], [8.488, 5.102, 12.984], [2.444, 8.402, 21.885], [4.968, 4.903, 21.695], [1.492, 8.796, 18.68], [10.173, 10.154, 23.632], [7.689, 1.397, 21.88], [9.214, 8.503, 17.979], [7.821, 7.094, 17.824], [7.583, 7.975, 14.667], [8.836, 5.357, 17.685], [6.894, 4.15, 15.523], [3.636, 1.362, 14.989], [2.154, 10.112, 16.012], [5.216, 10.37, 14.787], [0.885, 9.693, 15.61], [7.182, 1.659, 17.15], [4.434, 3.212, 15.398], [10.477, 0.161, 15.065], [8.062, 7.119, 15.659], [6.825, 0.227, 13.047], [7.368, 3.365, 11.709], [1.617, 2.126, 14.2], [0.234, 8.598, 15.982], [4.009, 7.812, 13.264], [1.609, 1.163, 19.269], [8.732, 4.997, 15.251], [7.972, 5.995, 12.106], [8.027, 9.259, 14.608]]}, "structure_after_r2SCAN": {"cell_angstrom": [10.5, 10.5, 29.0], "elements": "O O O O O Si Si O O O O O O O Si O O Si O O O Si Si Si Si O O Si O O O Si O Si O O O O O O O Si O O O Si O Si O O Si Si O O Si O Si O O Si Si O O O Si O Si O O Si O Si Hf Hf Hf Hf Hf O O O O Hf O O Hf O Hf Hf Hf O O O O Hf O Hf O O O O O O O O O O O O O O O Hf Hf O Hf O Hf O O O Hf O Hf O O O O Hf O Hf O Hf Hf Hf O O O O O O O O O Hf B O O Y O O B B O O O Y Y O O O O Y B O", "tags": "11101111001111100001111010001011000001101101100001000001001011000110000121212121212221212211122211122221221121121221221211112211111121221221221111111111111111111111", "positions_angstrom": [[5.051, 5.386, 13.872], [2.46, 8.372, 10.828], [2.039, 4.418, 10.029], [6.349, 4.383, 5.779], [7.042, 8.633, 9.59], [3.454, 7.477, 11.719], [3.062, 4.689, 11.217], [4.842, 7.324, 10.895], [3.03, 7.819, 6.132], [0.044, 4.913, 8.51], [2.776, 0.177, 9.954], [8.004, 9.681, 11.757], [0.683, 2.162, 11.543], [6.752, 5.562, 11.466], [5.033, 6.987, 14.115], [4.617, 9.996, 6.3], [5.6, 1.878, 5.786], [1.66, 4.864, 8.566], [2.139, 3.711, 7.534], [2.673, 6.084, 11.894], [10.19, 0.395, 9.913], [9.813, 1.682, 10.806], [2.509, 9.192, 9.415], [7.954, 4.515, 6.044], [5.595, 5.996, 10.396], [3.749, 8.804, 8.48], [10.024, 2.492, 7.465], [2.183, 3.877, 5.913], [6.668, 2.926, 9.836], [4.959, 3.397, 7.859], [3.033, 1.099, 12.379], [1.908, 2.272, 12.533], [3.728, 3.622, 5.483], [8.817, 10.15, 6.18], [9.662, 0.844, 5.448], [1.021, 2.878, 5.318], [1.15, 9.013, 8.478], [6.058, 2.854, 13.286], [6.296, 6.243, 8.994], [2.187, 6.271, 7.971], [2.8, 3.6, 12.351], [5.606, 3.92, 14.486], [5.723, 0.973, 8.258], [9.588, 8.4, 9.888], [5.188, 0.057, 11.491], [6.803, 7.678, 8.33], [1.872, 5.429, 5.504], [10.202, 9.527, 8.962], [5.679, 7.827, 7.162], [4.822, 7.489, 15.628], [5.149, 3.364, 6.231], [10.038, 2.383, 5.837], [9.385, 9.998, 7.681], [8.171, 4.303, 7.659], [5.798, 0.552, 6.676], [4.229, 2.159, 10.144], [9.48, 3.697, 8.407], [8.848, 3.365, 5.297], [8.443, 7.177, 11.639], [4.233, 8.568, 6.966], [8.219, 8.522, 10.749], [9.35, 3.021, 9.901], [7.244, 10.468, 6.296], [8.555, 5.945, 5.527], [9.135, 7.288, 6.246], [4.543, 4.786, 10.56], [5.419, 2.382, 9.042], [8.223, 7.359, 7.605], [0.26, 7.228, 6.424], [1.817, 6.752, 6.46], [8.934, 8.699, 5.445], [3.893, 0.804, 10.971], [0.843, 1.606, 23.104], [5.122, 1.355, 19.359], [3.437, 3.356, 22.019], [10.169, 8.509, 19.468], [8.686, 6.856, 21.996], [3.779, 2.99, 19.598], [2.321, 5.105, 21.723], [6.107, 7.185, 18.808], [7.566, 5.107, 21.711], [2.47, 3.523, 18.224], [4.808, 3.36, 23.492], [7.25, 10.35, 23.529], [6.102, 1.604, 23.115], [9.303, 10.371, 19.88], [3.438, 6.858, 22.016], [0.423, 2.026, 15.798], [8.684, 10.356, 21.995], [1.994, 3.354, 23.54], [6.204, 10.251, 19.591], [2.756, 5.325, 17.57], [3.785, 8.688, 17.785], [6.103, 5.106, 23.112], [10.052, 3.356, 23.471], [0.847, 5.103, 23.106], [2.203, 2.179, 16.772], [8.85, 3.316, 19.862], [8.655, 1.652, 11.943], [4.847, 1.612, 21.533], [4.848, 8.606, 21.532], [7.251, 6.856, 23.526], [1.993, 6.856, 23.532], [3.629, 10.412, 19.801], [7.567, 8.605, 21.708], [10.095, 1.609, 21.514], [6.522, 2.269, 18.032], [10.118, 3.684, 15.62], [10.095, 8.61, 21.516], [6.524, 7.578, 13.682], [4.362, 0.664, 17.356], [6.104, 8.603, 23.11], [5.092, 9.361, 16.274], [7.251, 3.357, 23.528], [0.846, 8.607, 23.103], [3.511, 7.12, 19.904], [3.436, 10.359, 22.015], [4.807, 10.359, 23.487], [6.875, 9.184, 16.975], [1.992, 10.357, 23.536], [2.464, 10.564, 18.004], [8.743, 6.953, 19.796], [8.819, 9.926, 16.264], [9.799, 1.058, 17.355], [10.054, 6.857, 23.47], [4.807, 6.858, 23.492], [0.59, 3.719, 18.749], [5.036, 8.636, 19.518], [0.691, 6.602, 19.169], [2.447, 7.1, 18.321], [7.518, 1.249, 15.952], [9.713, 5.101, 19.281], [8.684, 3.357, 21.996], [10.038, 1.68, 19.34], [2.319, 1.608, 21.721], [10.095, 5.104, 21.518], [8.475, 5.17, 12.944], [2.322, 8.61, 21.722], [4.845, 5.111, 21.533], [1.349, 8.975, 18.5], [10.051, 10.362, 23.469], [7.566, 1.605, 21.717], [9.09, 8.653, 17.835], [7.697, 7.232, 17.738], [7.462, 8.048, 14.572], [8.737, 5.504, 17.566], [6.876, 4.209, 15.43], [3.574, 1.445, 14.942], [1.949, 10.279, 15.864], [5.106, 10.427, 14.645], [0.692, 9.836, 15.441], [7.001, 1.864, 16.93], [4.429, 3.265, 15.35], [10.28, 0.297, 14.893], [7.942, 7.236, 15.59], [6.742, 0.292, 12.954], [7.443, 3.41, 11.686], [1.571, 2.172, 14.104], [0.052, 8.732, 15.814], [3.922, 7.818, 13.234], [1.454, 1.319, 19.124], [8.692, 5.134, 15.186], [7.915, 6.05, 12.079], [7.855, 9.345, 14.511]]}, "run_times": ["melt and quench of 2 cells with the learned potential PET-MAD, 64 runs (164 atoms): 2,114 to 5,485 s each on 4 vCPUs (AMD EPYC, Intel Xeon).", "r²SCAN relaxation, 128 runs (164 atoms): 118 to 1,173 s each on 16 vCPUs (AMD EPYC, Intel Xeon).", "HSE06 single point, 4 runs (164 atoms): 602 to 1,145 s each on 16 vCPUs (Intel Xeon)."]}